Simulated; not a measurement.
{"step": "CH3O* → CH3* + O*", "face": "RuAl(110)", "about": "Part of a network of reactions for the thermal atomic layer deposition of RuAl on itself. The slab was cut from the crystal at rev-vdW-DF2's lattice (a = 2.993 Å), and is 6.3 Å thick, with its lowest 50% of atoms held and Al and Ru outermost. In rev-vdW-DF2 its surface energy is 42% above that of the lowest face that was tried, (100), at chemical potentials midway between those of the film's equilibria with its two neighbouring solids. In rev-vdW-DF2's tests of this slab with Cl, CO and an adatom, a finer k-mesh than the energies' moved an energy of adsorption by up to 0.007 eV (0.4%), a wider cell (where the site was the same) by 0.01 eV (0.6%), and more held layers by 0.05 eV (2.7%), where the percentages are of those energies' mean size. The clean slab has no moment in rev-vdW-DF2, but r²SCAN+rVV10 has a magnetic state that is 1 meV an atom lower, which isn't used.", "method": "Plane-wave PAW DFT in our DFT code. rev-vdW-DF2 made the structures and vibrations, from starts that learned potentials proposed, and r²SCAN+rVV10, optB88-vdW and RPBE are single points on those structures. optB88-vdW is close kin to rev-vdW-DF2, so their agreement shows little, and RPBE has no dispersion, so it binds large fragments too weakly. A star marks what is adsorbed. Each fragment is alone in its cell on a clean face, where a film that grows is crowded and rough. Energies are electronic, with no zero-point energy unless they say so. The slab is Al32Ru32, with its lowest 32 atoms held, in a cell of 1.01 nm² by 22.5 Å, with a dipole correction. Its k-mesh is 2×2 shifted for structures and 3×3 for energies, which are extrapolated from a Gaussian smearing of 0.2 eV. Each energy had a search for lower electronic states. rev-vdW-DF2's also tested for a magnet, and the other methods have spin only where it found one. Wavenumbers are with the slab held still, so by the reduced mass the stretch of a bond to one of its atoms is too low, by up to about half where that atom is much the lighter. Reactants and products are each at their lowest found, and apart, from runs that aren't among those timed here. Atoms count as bonded within 1.22 times the sum of their covalent radii plus 0.1 Å, and hollows of different stacking aren't told apart.", "search": "The learned potential PET-MAD began 18 scans and 40 guesses with the bonds half made, and refined the lowest, which it also tried at 24 other places. Another learned potential climbed from 32 copies of the lowest tops. DFT tried 2 of the lowest paths, and a lower one may exist. Moves between sites and conformers are taken to be faster than the step. One calculator jumped between all these structures, which is the likely cause of any warning on its trajectory's energy.", "known_errors": ["Against 15 barriers of small molecules on Ru, Rh, Ir and NiAl, derived from measurements (three are those of functionals that match molecular beams, one of them RPBE), the mean absolute error was 0.41 eV (46% of the mean size) in rev-vdW-DF2, 0.50 (55%) in r²SCAN+rVV10, 0.35 (39%) in optB88-vdW and 0.16 (18%) in RPBE. On average rev-vdW-DF2 put the 7 from the gas 0.56 eV (77%) too low, the 5 splittings on the surface 0.29 eV (31%) too low and the 3 recombinations 0.28 eV (22%) too high. In rev-vdW-DF2, 29 differences between them of over 0.2 eV (0.87 on average) were 58% off, and 86% had the right sign. So rev-vdW-DF2 missed our pass mark (0.2 eV and 25%, with differences under 50% off and 85% right in sign). RPBE met it. Trends between faces are barely tested. No measured case had a halogen, a precursor or a large ligand, or was on Mo or a silicide.", "A random 162 steps were searched again on PET-MAD alone, about three times as hard and from another seed. In rev-vdW-DF2 its top was over 0.1 eV lower (about 14% of a typical barrier) in 24, and that much higher in 11. Only 10 of the lower ones were converged saddles that lead to the products, and those were at most 0.5 eV lower.", "As a test of the program alone, VASP made r²SCAN+rVV10 single points on the same structures for 1099 steps of smaller fragments without spin. Its barriers differed from our DFT code's by a mean 0.004 eV (0.6% of their mean size), and by at most 0.03."], "outcome": "The top is a saddle that was converged on DFT's forces, with a negative curvature along its mode. DFT relaxations from its two sides gave the structures before and after it. Those could stop at 0.05 eV/Å, so either may be a shelf and no true minimum.", "top_above_the_reactants_eV": {"rev-vdW-DF2": 1.1, "r²SCAN+rVV10": 1.11, "optB88-vdW": 1.14, "RPBE": 1.22, "range": "0.12 eV, 11% of their mean size (0.04 eV without RPBE)"}, "reaction_energy_eV": {"rev-vdW-DF2": -0.67, "r²SCAN+rVV10": -0.89, "optB88-vdW": -0.57, "RPBE": -0.47, "range": "0.42 eV, 65% of their mean size (0.32 eV without RPBE)", "signs": "agree"}, "rates": {"about": "By transition-state theory, at kT/h over the highest in free energy of the top and the two sides, with no tunnelling, diffusion or count of equivalent paths. Where two fragments meet, a constant is per site, and is to be multiplied by both coverages. The adsorbate's atoms vibrate harmonically on a rigid slab, with imaginary modes and those under 50 cm⁻¹ raised to that, which understates the entropy of what is loosely bound.", "°C": [200, 300, 400], "forward": {"rev-vdW-DF2_zero_point_change_to_the_top_eV": -0.11, "rev-vdW-DF2_prefactor_over_the_top_at_300_°C_per_s": "1.4e+12", "log10_rate_constant_per_s": {"rev-vdW-DF2": [1.6, 3.5, 4.8], "r²SCAN+rVV10": [1.5, 3.4, 4.7], "optB88-vdW": [1.1, 3.1, 4.5], "RPBE": [0.4, 2.5, 3.9], "range": [1.2, 1.0, 0.9], "range_without_RPBE": [0.5, 0.4, 0.3]}}, "backward": {"rev-vdW-DF2_zero_point_change_to_the_top_eV": 0.02, "rev-vdW-DF2_prefactor_over_the_top_at_300_°C_per_s": "1.1e+13", "log10_rate_constant_per_s": {"rev-vdW-DF2": [-5.9, -2.6, -0.3], "r²SCAN+rVV10": [-8.5, -4.8, -2.1], "optB88-vdW": [-5.4, -2.2, 0.1], "RPBE": [-5.1, -1.9, 0.3], "range": [3.4, 2.9, 2.4], "range_without_RPBE": [3.1, 2.6, 2.2]}}}, "in_rev-vdW-DF2": {"apart": {"CH3O*": "O to 2 Al and 1 Ru", "CH3*": "C to 1 Al and 2 Ru", "O*": "O to 1 Al and 2 Ru"}, "along_the_path": {"before": {"eV_against_the_top_on_the_structures_mesh": -1.05, "parting_C1–O5_Å": 1.46, "bonded": "O to 2 Al and 1 Ru"}, "top": {"eV_against_the_top_on_the_structures_mesh": 0.0, "parting_C1–O5_Å": 1.83, "bonded": "C to 1 Ru; H to 1 Ru; O to 2 Al and 1 Ru"}, "after": {"eV_against_the_top_on_the_structures_mesh": -1.3, "parting_C1–O5_Å": 3.05, "bonded": "C to 1 Ru; O to 2 Al and 1 Ru"}}, "at_the_top": {"bonds_to_the_slab_Å": {"C1–Ru(s)": [2.23], "H4–Ru(s)": [1.99], "O5–Al(s)": [1.93, 1.93], "O5–Ru(s)": [2.2]}, "own_bonds_Å": {"C1–H2": 1.09, "C1–H3": 1.09, "C1–H4": 1.15}, "bader_charge_e": -1.08, "bader_charges_e": {"C1": 0.02, "H2": 0.07, "H3": 0.07, "H4": 0.02, "O5": -1.25}, "work_function_eV": {"clean": 4.91, "with_it": 4.5}, "d_band_centre_of_the_bonded_atoms_when_clean_eV": -0.83, "largest_move_of_a_slab_atom_Å": 0.12, "wavenumbers_cm-1": "540i 148 193 284 317 379 381 832 833 1197 1240 1382 2401 3038 3130", "structure_Å": "C1 0.00 0.00 2.23; H2 0.35 0.88 2.77; H3 -0.71 -0.63 2.77; H4 0.90 -0.64 1.90; O5 -1.22 0.86 1.18; Ru(s) 0.32 -0.22 0.04; Al(s) -2.36 -0.21 0.06; Al(s) -0.59 2.29 0.06"}}, "run_times": ["a search for a fragment's poses with the learned potential PET-MAD (69 atoms): 200 s on 16 vCPUs (Intel Xeon).", "a search for a step's saddles with the learned potential PET-MAD (69 atoms): 1,200 s on 16 vCPUs (AMD EPYC).", "rev-vdW-DF2 search for a saddle and its ends in our DFT code, with the learned potential PET-MAD choosing the steps (69 atoms): 447 s on 16 vCPUs (AMD EPYC).", "rev-vdW-DF2 relaxation of a slab in our DFT code (64 atoms): 22 s on 16 vCPUs (AMD EPYC).", "rev-vdW-DF2 single point on a slab in our DFT code, with a search for lower electronic states, 3 runs (64 to 69 atoms): 40 to 566 s each on 16 vCPUs (Intel Xeon).", "r²SCAN+rVV10 single point on a slab in our DFT code, with a search for lower electronic states, 2 runs (64 to 69 atoms): 60 to 66 s each on 16 vCPUs (AMD EPYC).", "optB88-vdW single point on a slab in our DFT code, with a search for lower electronic states, 2 runs (64 to 69 atoms): 39 to 61 s each on 16 vCPUs (AMD EPYC, Intel Xeon).", "RPBE single point on a slab in our DFT code, with a search for lower electronic states, 2 runs (64 to 69 atoms): 22 to 23 s each on 16 vCPUs (AMD EPYC, Intel Xeon).", "searches for saddles and their ends with a learned potential, and not DFT (69 atoms): 20 s on one shared H100.", "rev-vdW-DF2 force constants of an adsorbate by finite differences in our DFT code (69 atoms): 278 s on 16 vCPUs (AMD EPYC)."]}